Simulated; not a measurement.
{"formula": "Zr6Cu7Zn16", "space_group": "Fm-3m", "property": "vacancy", "of": {"defect": "Cu vacancy", "site": ["Cu", "4a", 0, 0, 0], "charge": 0}, "method": {"name": "r²SCAN supercell, relaxed in a fixed cell", "program": "dft", "known_error": "In 25 pure metals the vacancy's energy was 0.3 eV from the measured one on average and up to 1.1 eV off; no alloy or metallic compound was checked, and of magnetic compounds only two oxides, whose O vacancies were 0.3 and 0.9 eV too high."}, "notes": ["It is in a supercell of 58 atoms that repeats every 8.5 Å.", "In the compound the chemical potential of Cu is at most its element's, and wherever it is lower, the vacancy costs less by as much.", "An element's sites are numbered in the order in which the structure lists them."], "values": {"formation_energy_with_its_atom_put_in_its_element_eV": 0.89, "the_same_with_no_atom_moved_eV": 1.08, "element_as": "fcc Cu (space group Fm-3m)", "change_of_net_moment_muB": 0.0}, "structure": {"cell": {"a": 11.995}, "sites": [["Zr", "24e", 0.3033, 0, 0], ["Cu", "4a", 0, 0, 0], ["Cu", "24d", 0, 0.25, 0.25], ["Zn", "32f", 0.12, 0.12, 0.12], ["Zn", "32f", 0.3319, 0.3319, 0.3319]], "relaxed_in": "r²SCAN", "starting_structure": "a calculated one from the Materials Project"}, "ground_state": {"method": "r²SCAN", "program": "dft", "energy_above_hull_meV_per_atom": 0, "magnetic_order": "none"}, "notes_on_the_results": {"notes": ["Of the sites that DFT relaxed, the cheapest is Cu1.", "Relaxing moves the nearest atoms: 8 Zn by 0.12 Å inwards.", "A learned potential (PET-OMat) gave DFT its first guesses, and found no other low minimum by pushing the atoms around this vacancy. Also relaxed: Cu2, 0.33 eV higher (its largest move is Zr's 0.22 Å). That comparison is only on the relaxation's coarser k-points."]}, "run_times": {"this_property": ["The learned potential PET-OMat, relaxations of a supercell with a vacancy (57 atoms, 2 defect positions): 52 s on 16 vCPUs (AMD EPYC).", "r²SCAN relaxation in a fixed cell, 3 runs (25 k-points): from 31 s (58 atoms, 4 steps) to 61 s (57 atoms, 5 steps) on 16 vCPUs (Intel Xeon), summing to 2.1 min.", "r²SCAN single point, 8 runs: from 7 s (57 atoms, 25 k-points) to 90 s (57 atoms, 200 k-points) on 16 vCPUs, summing to 7.5 min.", "r²SCAN single point (29 atoms, 50 k-points): 26 s on 4 vCPUs (Intel Xeon).", "Together these used 2.8 vCPU-hours.", "Its runs, timed or not, include those on the perfect crystal, but not any shared ones behind its element's energy."]}}